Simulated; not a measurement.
{"formula": "Al2O3", "space_group": "R-3c", "property": "the electronic and static permittivities, Born charges and optical vibrations at Γ", "method": {"name": "the dielectric response, starting from the crystal as relaxed in PBEsol", "program": "our DFT code", "run_in": "PBEsol", "as_run": ["Our DFT code calculated the response to a field and the vibrations at Γ by perturbation theory in PBEsol, for the relaxed crystal."], "by_quantity": ["birefringence: PBEsol, of the electrons alone, at long wavelengths; in size", "refractive index: PBEsol, of the electrons alone, at long wavelengths"], "in_general": "Perturbation theory gives the electronic permittivity and, except in most magnets, the Born charges. Where it can't take the ground state's functional, another stands in. Harmonic vibrations give the ions' part. Against measurements, r²SCAN's electronic permittivity was typically 5% off (HSE06's 2%), at worst 31% high or 66% low, and the top frequency 3%. Across 120 crystals, r²SCAN's static permittivity was typically 4% off below 20, and 21% above. Our DFT code gives the electrons' response and force constants. A repeat uses VASP. Our own scripts take slopes where runs give only forces or Berry phases, impose symmetry and sum rules, find the modes, and apply Gonze and Lee's formulas."}, "notes": ["Our DFT code calculated the response to a field and the vibrations at Γ by perturbation theory in PBEsol, for the relaxed crystal."], "values": {"electronic_permittivity": 3.28, "static_permittivity": 10.4, "refractive_index": 1.812, "birefringence": 0.011, "lowest_optical_vibration_at_Γ_in_cm⁻¹": 298, "highest_vibration_at_Γ_without_the_longitudinal_shift_in_cm⁻¹": 731, "highest_vibration_at_Γ_with_the_longitudinal_shift_in_cm⁻¹": 878}, "structure": {"cell": {"a": 4.774, "c": 13.014}, "sites": [["Al", "12c", 0, 0, 0.1479], ["O", "18e", 0.3058, 0, 0.25]], "relaxed_in": "PBEsol", "starting_structure": "a measured one from the Crystallography Open Database"}, "notes_on_the_results": {"notes": ["Electronic permittivity ε∞, with the ions held: 3.30 in the plane of a and b and 3.26 along c, with a mean of 3.28. Well below the gap and above the vibrations, the mean gives a refractive index of 1.812, and the birefringence is 0.011, with the lower index for a field along c.", "Born charges in e, as means over directions: Al +2.97, O −1.98 (principal values −2.25, −2.09 and −1.60).", "Static permittivity, with the ions free and the cell held: 9.71 in the plane of a and b and 11.8 along c, with a mean of 10.4. Of the 7.13 that the ions add to the mean, 2.19 comes from the vibration at 383 cm⁻¹ (kinetic energy 66% O and 34% Al), 2.18 from that at 556 cm⁻¹ (73% O and 27% Al) and 1.77 from that at 425 cm⁻¹ (61% O and 39% Al). The lowest vibration that adds 0.1 or more is at 377 cm⁻¹ (74% Al and 26% O), and adds 0.16. The polar vibrations' mean frequency, weighted by what each adds and taken over inverse squares, is 449 cm⁻¹.", "Optical vibrations at Γ, without the longitudinal shift, run from 298 to 731 cm⁻¹, and number 27. The lowest one's kinetic energy is 97% Al, and the highest one's 98% O. With the field that a long polar wave brings, the highest frequency in any direction is 878 cm⁻¹, and that vibration's kinetic energy is 54% O and 46% Al."]}, "run_times": {"this_calculation": ["Our DFT code, PBEsol DFPT Γ-point phonons, permittivity and Born charges with their ground state (10 atoms, 100 k-points, 144-point k-mesh for the field's response in a reduced basis): 76 s on 4 vCPUs (Intel Xeon)."]}}